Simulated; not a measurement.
{"formula": "FeNi14As", "space_group": "P4/mmm", "property": "orbital make-up of the electronic states", "method": {"name": "r²SCAN, with Löwdin's projections of the states", "program": "our DFT code", "known_error": "In our tests on 61 crystals, our DFT code and VASP agreed within 0.05 eV on a centre and 1 point on a share nine times in ten, but another choice of orbitals often changes a share by 10 to 60% of itself, and typically moves a centre by 0.1 eV, or by 0.3 for an early metal's d and 0.7 for a metal's p."}, "notes": ["Our DFT code projects the states on free atoms' orbitals, made orthogonal by Löwdin's method, and our own script averages over energy, so counts and shares are approximate.", "A shell's centre is the mean energy of the middle 80% of its filled states, over all its element's atoms, and its marks are the means around their 10% and 90% points. Its count includes its share of the bonds, so a formally empty shell has one too.", "Energies are from the Fermi level, and states are counted down to −12 eV, or −17 for As 4s and As 4p. A shell may have gaps between its marks, so its centre is a mean and needn't be a level. Weight in a distant band can pull a mark far out, and the centre too.", "Densities of states are of both spins, and are converged to about 5%, except beside narrow peaks and in dips. Those at the Fermi level are averaged over about 0.1 eV, so beside a steep edge they take in its tail.", "The rest of the states lies in shells that aren't named, such as most elements' outer s, or in no orbital, as between the atoms. Most metals' empty p shells aren't projected on, so their neighbours' counts and shares take in part of that weight.", "The remaining notes are on the crystal's structure and ground state.", "r²SCAN puts the magnetic metals Cr, Fe and Co too low in energy beside many of their compounds, so one that has been made can seem unstable, most of all where that element is among its competing phases.", "r²SCAN can give a metal moments that are too large, or that the real one lacks, and can choose the wrong order."], "values": {"filled_shells": {"Fe 3d": {"electrons_per_atom": 6.6, "centre_eV": -3.62, "lower_mark_eV": -5.3, "upper_mark_eV": -1.3}, "Ni 3d": {"electrons_per_atom": 8.8, "centre_eV": -2.33, "lower_mark_eV": -4.3, "upper_mark_eV": -0.8}, "As 4s": {"electrons_per_atom": 1.7, "centre_eV": -12.82, "lower_mark_eV": -13.7, "upper_mark_eV": -5.0}, "As 4p": {"electrons_per_atom": 3.8, "centre_eV": -5.9, "lower_mark_eV": -7.9, "upper_mark_eV": -2.2}}, "states_at_the_fermi_level_per_eV_per_atom": 1.19, "mean_states_per_eV_per_atom_in_ranges_from_the_fermi_level": {"−1.5 to 0 eV": 1.64, "−0.3 to 0 eV": 1.01, "0 to 0.3 eV": 1.1, "0 to 1.5 eV": 0.69}, "shares_at_the_fermi_level_percent": {"Ni 3d": 89, "Fe 3d": 2, "As 4p": 1, "the rest": 7}, "states_at_the_fermi_level_per_eV_per_atom_of_its_element": {"Fe 3d": 0.41, "Ni 3d": 1.22, "As 4s": 0.074, "As 4p": 0.26}}, "structure": {"cell": {"a": 4.972, "c": 6.973}, "sites": [["Fe", "1a", 0, 0, 0], ["Ni", "1b", 0, 0, 0.5], ["Ni", "1d", 0.5, 0.5, 0.5], ["Ni", "2e", 0, 0.5, 0.5], ["Ni", "2f", 0, 0.5, 0], ["Ni", "8r", 0.2489, 0.2489, 0.2527], ["As", "1c", 0.5, 0.5, 0]], "relaxed_in": "r²SCAN", "starting_structure": "a calculated one from the Alexandria database"}, "ground_state": {"method": "r²SCAN", "program": "our DFT code", "energy_above_hull_meV_per_atom": 42, "magnetic_order": "ferromagnetic"}, "notes_on_the_results": {"notes": ["Within 1.5 eV of the Fermi level the density of states, per eV and atom and averaged over about 0.1 eV, is highest (3.01) at −1.15 eV. Within 1.5 eV of the Fermi level it is lowest (0.40) at +1.40 eV."]}, "run_times": {"this_property": ["Our DFT code, r²SCAN single point with density of states (16 atoms, 245 k-points, 1,690-point k-mesh for the density of states, spin-polarised): 1.8 min on 16 vCPUs (Intel Xeon)."]}}